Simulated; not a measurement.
{"formula": "Rb3V2Br9", "space_group": "P6_3/mmc", "property": "dielectric response", "method": {"name": "r²SCAN+U+rVV10 (U = 1 eV on V) finite displacements for the vibrations and the Born charges, by forces and Berry phases, and HSE06 perturbation theory for the electronic permittivity, at 0 K, in its magnetic order", "program": "dft", "known_error": "In our tests of this method on magnetic insulators in which HSE06 gave a value, most of them with a U, the electronic permittivity was typically 5% from the measured one (12 crystals, whose mean errors reached 10%), and the static one typically 7% (15, many measured at room temperature, whose mean errors reached 21%)."}, "notes": ["Perturbation theory here doesn't take r²SCAN with spin, so the electronic permittivity is HSE06's, on the same structure.", "The indices and the reflectance, at normal incidence, hold well below the gap and above the vibrations, and the polarisability is by Clausius and Mossotti's relation. A single permittivity is a mean over directions, and the single index and the reflectance follow from the mean electronic permittivity. The principal indices are listed lowest first, and the birefringence is their spread.", "Tensors have x along a and y in the plane of a and b, and a Born tensor is that of the atom at its site's listed position, with a row for each direction of the field. An element's sites are numbered in the structure's order.", "The listed frequencies are harmonic, at Γ and transverse, with each degenerate set given once. Stability away from Γ wasn't calculated.", "The remaining notes are on the crystal's structure and ground state.", "In our tests on five chlorides and bromides, the gap in r²SCAN with a U was up to 1.5 eV too narrow.", "r²SCAN+U+rVV10 can choose the wrong magnetic order, or give one to a crystal that really has none."], "caution": "Some of these results are doubtful; see the notes after them.", "structure": {"cell": {"a": 7.358, "c": 18.409}, "sites": [["Rb", "2b", 0, 0, 0.25], ["Rb", "4f", "1/3", "2/3", 0.0733], ["V", "4f", "1/3", "2/3", 0.6572], ["Br", "6h", 0.5072, 0.0144, 0.25], ["Br", "12k", 0.1688, 0.3376, 0.5874]], "relaxed_in": "r²SCAN+U+rVV10 (U = 1 eV on V)", "starting_structure": "a calculated one from the Materials Project"}, "values": {"static_permittivity": 6.92, "electronic_permittivity": 3.45, "ionic_permittivity": 3.47, "refractive_index": 1.86, "principal_refractive_indices": [1.854, 1.854, 1.865], "birefringence": 0.01, "reflectance_below_the_gap": 0.09, "electronic_polarisability_Å3_per_formula_unit": 46.3, "static_permittivity_tensor": [[6.61, 0, 0], [0, 6.61, 0], [0, 0, 7.55]], "electronic_permittivity_tensor": [[3.44, 0, 0], [0, 3.44, 0], [0, 0, 3.48]], "born_charges_e": [{"site": "Rb1", "mean": 1.29, "tensor": [[1.42, 0, 0], [0, 1.42, 0], [0, 0, 1.03]]}, {"site": "Rb2", "mean": 1.28, "tensor": [[1.22, 0, 0], [0, 1.22, 0], [0, 0, 1.4]]}, {"site": "V", "mean": 2.89, "tensor": [[2.78, 0, 0], [0, 2.78, 0], [0, 0, 3.1]]}, {"site": "Br1", "mean": -1.07, "tensor": [[-0.66, 0, 0], [0, -1.2, 0], [0, 0, -1.36]]}, {"site": "Br2", "mean": -1.07, "tensor": [[-0.68, 0, 0], [0, -1.54, -0.58], [0, -0.44, -0.99]]}], "infrared_active_frequencies_cm-1": [45, 55, 57, 58, 61, 90, 116, 116, 139, 166, 247, 276], "permittivity_that_each_adds": [0.23, 0.12, 0.15, 0.85, 1.22, 0.05, 0.03, 0.04, 0.01, 0.09, 0.27, 0.43], "other_optical_frequencies_cm-1": [16, 19, 23, 24, 34, 39, 46, 49, 52, 52, 54, 56, 57, 57, 57, 60, 62, 77, 81, 82, 83, 89, 92, 94, 107, 110, 115, 117, 119, 120, 136, 137, 138, 173, 177, 178, 256, 262, 270, 276, 287, 288], "highest_polar_longitudinal_frequency_cm-1": 301}, "ground_state": {"method": "r²SCAN+U+rVV10", "program": "dft", "energy_above_hull_meV_per_atom": 0, "magnetic_order": "ferromagnetic", "kind_of_order_is_decided_in_this_method": false}, "notes_on_the_results": {"notes": ["Of the 3.47 that the ions add to the mean permittivity, 1.22 comes from the vibration at 61 cm⁻¹ (kinetic energy 81% Rb and 17% Br), 0.85 from that at 58 cm⁻¹ (85% Rb and 14% Br) and 0.43 from that at 276 cm⁻¹ (76% V and 23% Br). The lowest vibration that adds 0.1 or more is at 45 cm⁻¹ (56% Rb and 43% Br), and adds 0.23. The polar vibrations' mean frequency, weighted by what each adds and taken over inverse squares, is 66 cm⁻¹.", "The lowest optical vibration's kinetic energy is 69% Br and 27% Rb, and the highest one's 76% V and 24% Br.", "The lowest frequency is too near zero to tell whether the crystal would distort, since for such a vibration a real one under 20 cm⁻¹ can't be told from an imaginary one.", "Where the gap without exact exchange is narrow or closed, as it is here, HSE06's electronic permittivity can be far off.", "The structure's symmetry forbids piezoelectricity.", "A comparison in PBEsol, with a U of 2.4 eV on V, without dispersion forces, on the crystal relaxed again, gave no result. One of its runs stopped before its end. That relaxation, and any run in PBEsol with phonons or Berry phases, count in this record's times, but not in its values.", "The remaining notes are on the crystal's structure and ground state.", "The magnetic order is undecided, since the lowest states are too close to rank with confidence.", "The gap depends on the order: in r²SCAN+U+rVV10 and on the same k-points, another state, with opposed spins and no net moment, has a gap that is 0.22 eV wider."]}, "run_times": {"this_property": ["r²SCAN+U+rVV10 finite-difference Γ-point phonons with their ground state (28 atoms, 50 k-points, spin-polarised): 13 min on 16 vCPUs (AMD EPYC).", "r²SCAN+U+rVV10 single point with Berry-phase polarisation, 14 runs (28 atoms, 50 k-points, spin-polarised): 17 s to 1.9 min each on 16 vCPUs (AMD EPYC), summing to 17 min.", "HSE06 single point (28 atoms, 18 k-points, spin-polarised): 14 min on 16 vCPUs (AMD EPYC).", "HSE06 DFPT permittivity and Born charges with their ground state (28 atoms, 18 k-points, further k-points of its own for the field's response, spin-polarised): 15 min on 32 vCPUs (AMD EPYC).", "PBEsol+U single point, 2 runs (28 atoms, 18 k-points, spin-polarised): 31 to 34 s each on 4 vCPUs (AMD EPYC).", "PBEsol+U single point, 2 runs (28 atoms, spin-polarised): 18 s (50 k-points) and 19 s (72 k-points) on 16 vCPUs (AMD EPYC).", "PBEsol+U search for the lowest filling of the orbitals (28 atoms, 4 k-points, spin-polarised, light settings): 71 s on 4 vCPUs (AMD EPYC).", "PBEsol+U relaxation (28 atoms, 32 k-points, spin-polarised, 6 steps): 25 s on 16 vCPUs (AMD EPYC).", "PBEsol+U single point with band energies, 2 runs (28 atoms, 50 k-points, spin-polarised): 31 s (bands at 18 k-points) and 34 s (bands at 39 k-points) on 16 vCPUs (AMD EPYC).", "PBEsol+U DFPT Γ-point phonons, permittivity and Born charges with their ground state, unfinished (28 atoms, 50 k-points, spin-polarised): 75 min on 16 vCPUs (AMD EPYC).", "Together these used 40 vCPU-hours."]}}